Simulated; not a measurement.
{"formula": "Ir2AgGa2", "space_group": "P4/mbm", "property": "Bader charges", "method": {"name": "r²SCAN, with Bader's analysis of the density", "program": "our DFT code", "known_error": "In our tests on over 100 crystals, our DFT code's and VASP's mean charges of an element differed by 0.01 e in the median, and by about 0.3 e at most, in perchlorates, where our DFT code's match a calculation with all the electrons."}, "notes": ["A Bader charge is not an oxidation state: in a salt it's usually smaller, and in an alloy it also counts how the atoms share the space.", "Our own script averages the atoms' charges, and gives any maximum of the density on a bond between two like atoms of a non-metal or metalloid to those atoms.", "Electrons between the atoms, as in an electride, count as an atom's unless the density has a maximum there.", "The values leave out spin–orbit coupling."], "values": {"mean_charges_e": {"Ir": -0.83, "Ag": 0.16, "Ga": 0.74}, "mean_basin_volumes_Å3": {"Ir": 18.8, "Ag": 16.4, "Ga": 11.1}}, "structure": {"cell": {"a": 7.252, "c": 2.899}, "sites": [["Ir", "4g", 0.1431, 0.6431, 0], ["Ag", "2a", 0, 0, 0], ["Ga", "4h", 0.3458, 0.8458, 0.5]], "relaxed_in": "r²SCAN", "starting_structure": "a calculated one from the Alexandria database"}, "ground_state": {"method": "r²SCAN", "program": "our DFT code", "energy_above_hull_meV_per_atom": 82, "magnetic_order": "none"}, "run_times": {"this_property": ["Our DFT code, r²SCAN single point with Bader charges (10 atoms, 550 k-points): 42 s on 4 vCPUs (Intel Xeon)."]}}